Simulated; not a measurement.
{"material": "amorphous Al₆₁Mg₁₇B₁₄Si₈ oxynitride with 12% N", "nominal_atomic_percent": {"Al": 25.71, "B": 5.9, "Mg": 7.17, "N": 6.94, "O": 50.91, "Si": 3.37}, "how_its_cells_were_made": "The learned potential PET-MAD-S 1.6 cooled 6 melts of about 101 atoms (starting temperature 3100 to 3900 K) at 85 to 110 K/ps, with its pressure corrected to DFT's, to 45% of their starting temperature, and then to 300 K in a few ps. VASP, in r²SCAN+rVV10 without spin, then relaxed each glass's atoms and volume at 0 K. Springs kept the hot anions from pairing. So fast a quench leaves more disorder than a real glass has, and the composition may really crystallise or unmix.", "cell": "Number 3 of 6. One cell's values scatter about the glass's.", "atoms_in_the_cell": {"Al": 27, "B": 6, "Mg": 7, "N": 7, "O": 52, "Si": 3}, "structure": {"method": "A learned potential's quench, last relaxed in r²SCAN+rVV10 by our DFT code.", "cubic_cell_side_angstrom": 10.376, "positions_angstrom": {"Al": [[1.28, 0.98, 5.51], [8.28, 8.41, 7.06], [10.06, 10.38, 8.16], [0.27, 0.07, 0.42], [6.73, 0.04, 3.68], [9.59, 5.44, 0.48], [8.33, 7.39, 9.58], [3.4, 8.21, 8.59], [2.34, 4.73, 0.44], [2.93, 9.45, 0.68], [4.78, 5.54, 9.04], [4.61, 8.52, 2.92], [0.35, 3.4, 2.5], [7.56, 4.14, 9.04], [0.57, 3.88, 8.89], [2.72, 1.84, 2.08], [3.0, 1.45, 9.78], [0.04, 3.89, 5.87], [5.99, 8.58, 10.07], [4.24, 0.2, 7.46], [2.65, 2.51, 7.25], [10.15, 5.78, 3.73], [8.79, 8.31, 1.8], [3.85, 0.73, 4.55], [5.73, 3.36, 0.78], [5.67, 7.47, 7.48], [7.72, 5.74, 5.78]], "B": [[1.84, 7.87, 3.59], [8.77, 8.26, 4.21], [2.67, 7.24, 1.39], [5.82, 1.89, 5.89], [8.81, 1.6, 5.06], [7.71, 3.23, 6.86]], "Mg": [[2.53, 4.86, 3.36], [7.09, 0.8, 8.29], [0.65, 10.34, 3.22], [4.92, 4.36, 5.75], [0.7, 7.47, 9.31], [2.51, 5.48, 7.42], [0.8, 8.3, 6.28]], "N": [[1.98, 0.63, 0.84], [4.44, 1.88, 0.87], [2.02, 3.49, 1.75], [4.82, 7.33, 9.4], [2.75, 8.23, 2.47], [5.03, 9.84, 4.02], [2.25, 1.17, 3.74]], "O": [[3.32, 9.9, 9.25], [2.04, 7.41, 7.74], [7.45, 8.23, 0.63], [0.57, 4.72, 7.39], [7.93, 9.07, 3.48], [3.2, 4.86, 9.31], [4.49, 8.81, 7.23], [0.72, 10.19, 6.79], [9.41, 1.03, 9.86], [1.06, 2.46, 6.38], [7.58, 1.15, 4.74], [6.68, 5.26, 4.47], [0.47, 9.45, 9.4], [6.45, 3.07, 6.24], [9.69, 7.25, 0.52], [5.52, 7.06, 2.78], [8.48, 10.12, 7.52], [9.21, 8.37, 5.48], [5.84, 4.26, 9.59], [3.93, 1.77, 8.31], [7.37, 2.71, 0.4], [5.73, 4.49, 2.05], [9.8, 4.92, 2.14], [8.12, 5.64, 9.84], [3.05, 0.75, 6.22], [7.06, 7.3, 6.3], [9.5, 3.61, 9.93], [9.99, 1.06, 4.61], [2.89, 5.95, 1.56], [9.39, 5.45, 5.29], [1.36, 8.82, 4.42], [9.71, 2.15, 1.8], [3.22, 3.95, 6.53], [4.93, 2.1, 4.89], [2.35, 7.83, 0.16], [9.44, 7.56, 8.14], [1.69, 2.53, 8.98], [7.81, 4.66, 7.23], [6.1, 0.05, 9.83], [6.7, 0.64, 2.02], [4.96, 5.84, 7.27], [4.21, 5.17, 4.11], [1.42, 6.55, 3.78], [7.81, 2.58, 8.14], [7.03, 8.21, 8.55], [5.8, 0.81, 6.77], [9.24, 7.3, 3.3], [0.82, 5.31, 10.02], [0.67, 4.07, 4.14], [4.73, 9.4, 1.17], [8.86, 2.79, 5.9], [9.97, 9.62, 1.78]], "Si": [[8.92, 2.3, 0.4], [5.54, 0.55, 0.94], [5.56, 5.53, 3.29]]}}, "density": {"method": "The volume that VASP's r²SCAN+rVV10 gave after the learned potential's quench.", "known_error": "It was 4% from the measured density (root mean square) in 45 oxide glasses and dense films.", "g_per_cm3": 2.94}, "thermal_conductivity": {"method": "Calculated by the harmonic theory of Allen and Feldman, in r²SCAN+rVV10 without spin, by our plane-wave PAW DFT code. That relaxed the cell's atoms again at its volume, to 0.003 eV/Å, and found its force constants by perturbation theory, at 500 eV and Γ. They were interpolated to 4×4×4 wavevectors, with the long-ranged forces of the Born charges. A mode's diffusivity sums its couplings to the others by the heat flux, and we gave that sum's delta function a Gaussian's standard deviation of 1.5 meV, which is four spacings of the lower half of the modes. The modes have Bose–Einstein statistics, and the structure is frozen at every temperature. Anharmonicity, the long free paths of sound waves, any electrons' heat and a film's interfaces are left out.", "known_error": "It usually reads low, and it failed its check on films. For about 55 bulk oxide glasses at room temperature, it gave a median 0.8 of the measured value, and 0.65 to 1.1 for eight in ten. About a quarter of those were measured as diffusivities, which we multiplied by our own heat capacities. For 19 oxide and nitride films the median was 0.8 too, but that range was 0.5 to 1.6, and it predicted the changes between one laboratory's films no better than assuming none. In–Zn and In–Ga–Zn oxides read 0.45 to 0.75, and no oxide of Hf or Zr could be checked. Other temperatures are nearly unchecked, and the cold values can be much lower still, as Si₃N₄'s was at 100 K.", "at_300_k_w_per_m_k": 1.29, "along_x_y_and_z_at_300_k_w_per_m_k": [1.26, 1.27, 1.35], "by_temperature_w_per_m_k": {"100 K": 0.528, "150 K": 0.815, "200 K": 1.03, "250 K": 1.18, "300 K": 1.29, "400 K": 1.43, "500 K": 1.51, "600 K": 1.56}}, "dielectric_response": {"method": "Perturbation theory in r²SCAN+rVV10 by our DFT code, on a shifted 2×2×2 mesh, with the ions' part from the harmonic modes at Γ. One soft mode can dominate that part in a cell.", "known_error": "These weren't themselves checked against measurements. In 356 oxide cells both constants were a median 2% above those of a method in VASP, whose static constant erred by about 25% against measured oxides. That one was 1.6 to 1.8 times too high for five of nine films with much La or Zr, and only 0.4 to 0.6 of the four highest measured constants, those of Nb₂O₅, SrTa₂O₆, LaLuO₃ and a bismuth borate.", "electronic_dielectric_constant": 2.88, "static_dielectric_constant": 8.01, "mean_born_charges_e": {"Al": 2.69, "B": 2.21, "Mg": 2.06, "N": -2.12, "O": -1.83, "Si": 3.16}}, "run_times": ["r²SCAN+rVV10 relaxation, perturbation theory with a field and Allen–Feldman sums in our DFT code (102 atoms): 437 s on 16 vCPUs (AMD EPYC)."]}